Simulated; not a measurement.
{"formula": "Mg4TiN4", "space_group": "P-1", "property": "vacancy", "of": {"defect": "Ti vacancy", "charge": 0}, "method": {"name": "r²SCAN supercell, relaxed in a fixed cell", "program": "dft", "known_error": "In 25 pure metals the vacancy's energy was 0.3 eV from the measured one on average and up to 1.1 eV off, and five vacancies other than O's in compounds with a gap were 0.2 to 1.1 eV too low; no alloy or metallic compound was checked, and of magnetic compounds only two oxides, whose O vacancies were 0.3 and 0.9 eV too high."}, "notes": ["Those differ slightly, which adds to the error of any difference between the runs, and can by itself fail a check.", "It is in a supercell of 72 atoms that repeats every 10.2 Å.", "In the compound the chemical potential of Ti is at most its element's, and wherever it is lower, the vacancy costs less by as much.", "Only the neutral defect was calculated, though in a crystal with a gap a charged one may cost less.", "The remaining notes are on the crystal's structure and ground state.", "The gap in r²SCAN is typically 20 to 30% too narrow, by our tests."], "structure": {"cell": {"a": 5.424, "b": 5.443, "c": 8.218, "alpha": 70.68, "beta": 83.59, "gamma": 68.87}, "sites": [["Mg", "2i", 0.2267, 0.3235, 0.2957], ["Mg", "2i", 0.2366, 0.5549, 0.9259], ["Mg", "2i", 0.242, 0.9793, 0.0867], ["Mg", "2i", 0.2548, 0.7401, 0.5028], ["Ti", "2i", 0.2222, 0.1072, 0.7301], ["N", "2i", 0.0063, 0.9148, 0.696], ["N", "2i", 0.01, 0.309, 0.8792], ["N", "2i", 0.3404, 0.3196, 0.5267], ["N", "2i", 0.4929, 0.8088, 0.8915]], "relaxed_in": "r²SCAN", "starting_structure": "a calculated one from the Materials Project"}, "values": {"formation_energy_with_its_atom_put_in_its_element_eV": 9.77, "the_same_with_no_atom_moved_eV": 12.24, "element_as": "ω-Ti (space group P6/mmm, lower in r²SCAN than its usual form)", "change_of_net_moment_muB": 2.0}, "ground_state": {"method": "r²SCAN", "program": "dft", "energy_above_hull_meV_per_atom": 34, "magnetic_order": "none"}, "notes_on_the_results": {"notes": ["Relaxing moves the nearest atoms: 4 N by between 0.41 Å inwards and 0.26 Å outwards. That counts only the distance from the site, and the whole move is up to 1.98 Å. The distances that shorten by 0.4 Å or more, to under 3.6 Å, are 1 N–N from 3.23 to 1.29 Å, 1 Mg–N from 3.82 to 2.20 Å, 1 Mg–N from 3.45 to 2.35 Å, 1 Mg–N from 4.41 to 2.83 Å, 1 Mg–N from 3.40 to 2.87 Å, 1 Mg–N from 3.66 to 3.08 Å and 4 more, which may include new bonds.", "The crystal's gap in r²SCAN is 2.23 eV, and the vacancy leaves 6.0 electrons in it, about 0.6 eV above the valence band (from 0.3 to 0.9 eV in this cell). Its empty levels lie down to about 0.3 eV under the conduction band, and further filled levels lie up to about 0.2 eV above the valence band.", "A learned potential (PET-OMat) gave DFT its first guess. It also pushed the atoms around this vacancy to look for other minima, and the lowest that it reached in that way led DFT to a higher form. Ten further starting structures for DFT had a new bond or two between the vacancy's anions, or one anion moved into the empty site. One of the first kind gave the lowest form. Also relaxed: the same site from a pushed guess, 0.19 eV higher (its largest move is N's 2.37 Å, its shortest new contact is N–N at 1.20 Å and its highest filled level lies about 1.1 eV above the valence band); the same site from a starting structure with bonded anions, 0.48 eV higher (its largest move is N's 1.90 Å, its shortest new contact is N–N at 1.27 Å and its highest filled level lies about 1.2 eV above the valence band); the same site from the undistorted crystal, 0.58 eV higher (its largest move is N's 1.99 Å and its shortest new contact is N–N at 1.67 Å); the same site from a starting structure with an anion in the empty site, 0.64 eV higher; the same site from a starting structure with an anion in the empty site, 0.66 eV higher; the same site from a starting structure with bonded anions, 1.14 eV higher; the same site from a starting structure with an anion in the empty site, 1.32 eV higher; the same site from a starting structure with bonded anions, 1.64 eV higher; the same site from a starting structure with an anion in the empty site, 2.24 eV higher."]}, "run_times": {"this_property": ["The learned potential PET-OMat, relaxations of a supercell with a vacancy (71 atoms, 1 defect position): 82 s on 16 vCPUs (AMD EPYC).", "r²SCAN relaxation in a fixed cell, 22 runs (8 k-points): from 23 s (71 atoms, 7 steps) to 2.4 min (71 atoms, spin-polarised, 5 steps) on 16 vCPUs, summing to 25 min.", "r²SCAN single point, 35 runs (71 atoms, spin-polarised): from 20 s (8 k-points) to 3.1 min (3×3×3 k-mesh) on 16 vCPUs, summing to 30 min.", "r²SCAN single point, 2 runs (18 atoms): 13 s (32 k-points) and 26 s (108 k-points) on 4 vCPUs (Intel Xeon).", "r²SCAN single point, 3 runs (71 atoms, 8 k-points, spin-polarised): 3.0 to 6.1 min each on 16 vCPUs (Intel Xeon), summing to 13 min.", "Together these used 18 vCPU-hours.", "Its runs, timed or not, include those on the perfect crystal, but not any shared ones behind its element's energy."]}}